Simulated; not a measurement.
{"formula": "La5Cu2In", "space_group": "I4/mcm", "property": "a calculation that gave no result", "of": {"calculation": "magnetocrystalline anisotropy", "settings": {"functional": "r2SCAN", "self-consistent": false}}, "method": {"name": "magnetocrystalline anisotropy, for the crystal as relaxed in r²SCAN", "program": "dft"}, "caution": "The crystal's structure or ground state is in some doubt; see the notes after the results.", "structure": {"cell": {"a": 8.349, "c": 13.588}, "sites": [["La", "4c", 0, 0, 0], ["La", "16l", 0.1559, 0.6559, 0.1424], ["Cu", "8h", 0.3745, 0.8745, 0], ["In", "4a", 0, 0, 0.25]], "relaxed_in": "r²SCAN", "starting_structure": "a calculated one from the Alexandria database"}, "ground_state": {"method": "r²SCAN", "program": "dft", "energy_above_hull_meV_per_atom": 33, "magnetic_order": "ferromagnetic", "kind_of_order_is_decided_in_this_method": false}, "notes_on_the_results": {"notes": ["The anisotropy is not settled, since the spins' response to spin–orbit coupling could not be solved.", "The remaining notes are on the crystal's structure and ground state.", "The magnetic order is undecided, since a rougher run with opposed spins, which are slight within the atomic spheres, ended near or below parallel spins and wasn't followed up. DFT often gives a metal weak moments that the real one lacks, so this one's may not be real."]}, "run_times": {"this_calculation": ["r²SCAN single point with force-theorem magnetic anisotropy, stopped by an error (16 atoms, 5×5×5 k-mesh, spin-polarised): 85 s on 16 vCPUs (Intel Xeon)."]}}